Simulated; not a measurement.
{"formula": "Pd2Pt3", "space_group": "I4/mmm", "property": "plasma frequency and Fermi velocity", "method": {"name": "r²SCAN", "program": "The DFT code and BoltzTraP2 26.3.1", "known_error": "In our tests on 28 metals, its plasma frequencies missed the measured ones by 13% in the median and were mostly too high, most of all in the magnets Fe and FeSn, at 1.7 and 2.6 times the measured."}, "notes": ["BoltzTraP2 interpolated the bands from 5928 irreducible k-points. The sums over the Fermi surface are at 300 K, without spin–orbit coupling. The plasma frequency is Drude's, unscreened. All electrons are taken to have one mean free path λ, which isn't calculated. Correlations that make electrons heavier are left out.", "These are the figures of the magnetic order that is given, and can change much with that order.", "The remaining notes are on the crystal's structure and ground state.", "r²SCAN can give a metal moments that are too large, or that the real one lacks, and can choose the wrong order."], "caution": "The crystal's structure or ground state is in some doubt; see the notes after the results.", "structure": {"cell": {"a": 2.773, "c": 19.678}, "sites": [["Pd", "4e", 0, 0, 0.4001], ["Pt", "2a", 0, 0, 0], ["Pt", "4e", 0, 0, 0.1997]], "relaxed_in": "r²SCAN", "starting_structure": "a calculated one from the Alexandria database"}, "values": {"plasma_frequency_eV": 7.04, "rms_fermi_velocity_1e5_m_per_s": 4.32, "resistivity_times_mean_free_path_1e-16_ohm_m2": 5.24, "lowest_plasma_frequency_eV": 6.65, "highest_plasma_frequency_eV": 7.22, "resistivity_times_mean_free_path_along_best_axis_1e-16_ohm_m2": 4.95, "resistivity_times_mean_free_path_along_worst_axis_1e-16_ohm_m2": 5.96, "spin_polarisation_of_current_percent": -4}, "ground_state": {"method": "r²SCAN", "program": "dft", "energy_above_hull_meV_per_atom": 13, "magnetic_order": "ferromagnetic"}, "notes_on_the_results": {"notes": ["The plasma frequency is 7.22 eV in the ab plane and 6.65 along c, with a root mean square of 7.04.", "The resistivity times λ is 4.95 × 10⁻¹⁶ Ω m² in the ab plane and 5.96 along c, with a harmonic mean of 5.24.", "The mean plasma frequency is 4.88 eV for the majority spin and 5.07 eV for the minority spin, which add in squares. In these sums the two spins have 0.56 and 0.98 states per eV and atom, with root-mean-square velocities of 4.97 and 3.90 × 10⁵ m/s. With one relaxation time, the current's spin polarisation is 4%, in favour of the minority spin.", "The remaining notes are on the crystal's structure and ground state.", "The moments vanish in a run with spin–orbit coupling, so the magnetic order that is given may exist only without it."]}, "run_times": {"this_property": ["r²SCAN single point with band energies (5 atoms, 1,323 k-points, bands at 119 k-points, spin-polarised): 26 s on 4 vCPUs (AMD EPYC).", "r²SCAN single point with band energies, 18 runs (5 atoms, 1,323 k-points, spin-polarised): from 13 s (bands at 659 k-points) to 30 s (bands at 624 k-points) on 16 vCPUs (AMD EPYC), summing to 5.8 min.", "BoltzTraP2, band interpolation and Boltzmann transport, 4 runs (5 atoms): from 49 s (26 bands, 119 irreducible k-points) to 82 s (26 bands, 641 irreducible k-points) on 4 vCPUs, summing to 4.3 min.", "BoltzTraP2, band interpolation and Boltzmann transport (5 atoms, 26 bands, 5,928 irreducible k-points): 3.4 min on 32 vCPUs (AMD EPYC).", "Together these used 3.7 vCPU-hours."]}}